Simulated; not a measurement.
{"formula": "Ba4SrAl5Sn", "space_group": "P-6m2", "property": "relaxed structure and formation energy", "method": {"name": "r²SCAN", "program": "dft", "known_error": "On alloys and other crystals with few anions or none in our tests, it missed measured formation enthalpies by 0.05 eV per atom and volumes by 1.5% on average. Its competing phases and elements may have used any of our builds. Put on one zero, their energies agreed within 0.13 meV per atom in nine of ten, but about one magnetic run in fifty ended in another state."}, "notes": ["A learned potential took the relaxation's first steps, and DFT finished it. No distortion of lower symmetry was looked for, except any that an order of spins or orbitals brings, so the crystal may be unstable against one.", "The values with spin–orbit coupling rest on a further run, with no atom moved. All the others leave it out.", "The hull is built from a list of measured and predicted phases of these elements, in the same method. Most of those were relaxed by a learned potential and then loosely by DFT, which in a few left the potential's cell as it was.", "The states at the Fermi level are averaged over about 0.1 eV.", "A label such as Ba1 counts that element's sites, in the structure's order.", "The formation energy is relative to bcc Ba, fcc Sr (ferromagnetic in r²SCAN, unlike the real metal; the moments lower that metal by about 8 meV per Sr atom), fcc Al and grey Sn.", "Our list of phases has no other structure of this formula, so none was compared.", "r²SCAN puts grey tin, the reference for Sn, about 0.1 eV per atom too far below white tin, the metal (against the real difference in Mehl et al., arXiv:2010.07168). So a metal's formation energy can be about 0.1 eV too high for each Sn atom, as our fit to measured intermetallics also finds, with a wide scatter. That changes its energy above the hull only where elemental Sn is a competing phase."], "structure": {"cell": {"a": 6.004, "c": 11.145}, "sites": [["Ba", "2g", 0, 0, 0.3265], ["Ba", "2h", "1/3", "2/3", 0.1987], ["Sr", "1e", "2/3", "1/3", 0], ["Al", "2i", "2/3", "1/3", 0.3216], ["Al", "3k", 0.4903, 0.5097, 0.5], ["Sn", "1a", 0, 0, 0]], "relaxed_in": "r²SCAN", "before_relaxation": {"source": "a calculated one from the Open Quantum Materials Database", "space_group": "P-6m2", "cell": {"a": 6.051, "c": 11.08}, "sites": [["Ba", "2g", 0, 0, 0.3278], ["Ba", "2h", "1/3", "2/3", 0.1994], ["Sr", "1e", "2/3", "1/3", 0], ["Al", "2i", "2/3", "1/3", 0.3222], ["Al", "3k", 0.488, 0.512, 0.5], ["Sn", "1a", 0, 0, 0]]}}, "values": {"formation_energy_eV_per_atom": -0.446, "energy_above_hull_meV_per_atom": 0, "cohesive_energy_eV_per_atom": 3.28, "band_gap_eV": 0.0, "states_at_fermi_level_per_eV_per_atom": 0.24, "unenhanced_sommerfeld_coefficient_mJ_per_K2_per_mol_of_atoms": 0.56, "density_g_per_cm3": 4.25, "volume_Å3_per_atom": 31.63, "magnetic_order": "none", "formation_energy_with_spin_orbit_eV_per_atom": -0.447, "band_gap_with_spin_orbit_eV": 0.0, "states_at_fermi_level_with_spin_orbit_per_eV_per_atom": 0.24, "dimensions_of_bonding": 3, "is_polar": false, "nearest_neighbours_Å": {"Al–Al": 2.71, "Ba–Al": 3.47, "Sr–Sn": 3.47}, "neighbours": {"Ba1": "9 Al (3 at 3.47 and 6 at 3.57 Å), 1 Sn at 3.64 Å and 4 Ba (3 at 3.75 and 1 at 3.87 Å)", "Ba2": "6 Al at 3.73 Å, 4 Ba (3 at 3.75 and 1 at 4.43 Å), 3 Sr at 4.11 Å and 3 Sn at 4.11 Å", "Sr": "3 Sn at 3.47 Å, 2 Al at 3.58 Å and 6 Ba at 4.11 Å", "Al1": "3 Al at 2.71 Å, 6 Ba (3 at 3.47 and 3 at 3.73 Å) and 1 Sr at 3.58 Å", "Al2": "6 Al (2 at 2.71, 2 at 2.83 and 2 at 3.18 Å) and 6 Ba (4 at 3.57 and 2 at 3.73 Å) [icosahedron]", "Sn": "3 Sr at 3.47 Å and 8 Ba (2 at 3.64 and 6 at 4.11 Å)"}, "lowest_mixture_of_other_formulas": [{"formula": "Ba5Al5Sn", "space_group": "P-6m2", "share_of_atoms": 0.667, "formation_energy_eV_per_atom": -0.437, "structure_is_from": "the Materials Project"}, {"formula": "Ba2Sr3Al5Sn", "space_group": "P-6m2", "share_of_atoms": 0.333, "formation_energy_eV_per_atom": -0.44, "structure_is_from": "OQMD"}], "energy_above_that_mixture_meV_per_atom": -8}, "notes_on_the_results": {"notes": ["The relaxed crystal is itself among the listed phases, one from OQMD.", "No moments survive from a start with parallel spins."]}, "run_times": {"relaxation_and_ground_state": ["The learned potential PET-MAD, first guess at the structure, which DFT may not use (11 atoms): 14 s on 4 vCPUs (AMD EPYC).", "r²SCAN single point, 4 runs (11 atoms): from 12 s (144 k-points, light settings) to 23 s (144 k-points, spin-polarised, light settings) on 4 vCPUs (AMD EPYC), summing to 73 s.", "r²SCAN relaxation (11 atoms, 144 k-points, 4 steps): 9 s on 16 vCPUs (AMD EPYC).", "r²SCAN single point with band energies (11 atoms, 196 k-points, bands at 84 k-points): 16 s on 16 vCPUs (AMD EPYC).", "r²SCAN single point with density of states (11 atoms, 75 k-points, 600-point k-mesh for the density of states): 21 s on 4 vCPUs (AMD EPYC).", "r²SCAN+SOC single point with density of states (11 atoms, 75 k-points, 600-point k-mesh for the density of states): 20 s on 16 vCPUs (AMD EPYC).", "Together these used 19 vCPU-minutes."]}}